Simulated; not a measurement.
{"title": "As in place of N, by its depth in H-covered GaN(0001)", "sort": "surface segregation", "process": "epitaxy on GaN from the vapour, or its doping, pretreatment or contamination", "equation": "As (deep) + N (shallow) → As (shallow) + N (deep)", "surface": "H-covered GaN(0001): the face that ends in Ga. Three top atoms in four bear H.", "series": [{"series": "surface segregation, as the dopant changes (its sublattice: anion sites; crystal: GaN; face: (0001); cover: H; with one top atom in four uncovered)", "what_changes": "the dopant", "here": "As"}, {"series": "surface segregation, as the crystal changes (dopant: As; its sublattice: anion sites; face: (0001); cover: H; with one top atom in four uncovered)", "what_changes": "the crystal", "here": "GaN"}, {"series": "surface segregation, as the face changes (dopant: As; its sublattice: anion sites; crystal: GaN; cover: H)", "what_changes": "the face", "here": "(0001), with one top atom in four uncovered"}], "method": {"slab": "The slab has 10 atomic layers, and was built at the bulk's r²SCAN+rVV10 lattice constants. Its lowest two layers are held, as is the underside's ending of H on three dangling bonds in four and BF₃ on the fourth. The top's reconstruction and cover were chosen, and weren't tested against others. The dopant was relaxed from the lattice's sites. No other form, such as an interstitial, was searched for. For this record DFT relaxed all but the 45 held atoms of the slab's 150 (Ga₆₀B₃AsN₅₉H₁₈F₉), in a periodic cell of 11.01 by 11.01 Å at 120° (1.05 nm²) that is 27.5 Å high.", "dft": "Plane-wave PAW DFT in our DFT code, with a cutoff of 570 eV (around which the plane waves fade out), a 2×2 mesh of k-points shifted from Γ by 0.5 and 0.5 of a step, Gaussian smearing of 0.02 eV and a dipole correction. Structures were converged on r²SCAN+rVV10's own forces, to 0.03 eV/Å unless a doubt says otherwise, by our optimiser, in which a learned potential only chooses the next point. Each energy is then a single point with a search for lower electronic states, magnetic ones included. The values in HSE06-D3(BJ), rev-vdW-DF2, RPBE and ωB97M-V are such single points on r²SCAN+rVV10's structures, and not those methods' own minima or saddles. RPBE has no dispersion term, so can put a state that dispersion binds, as it does a large adsorbed molecule, far too high.", "search": "Each slab was relaxed by DFT from the built lattice, with no search for rebuilt forms, so a lower form may exist."}, "known_errors": ["This sort of step missed our check against measurements. Against 6 measured segregation enthalpies on Si(001) and Ge(001), r²SCAN+rVV10 was off by 0.29 eV on average (53% of their mean size), and too low in 4. On the same structures the error was 0.30 eV (53%) in HSE06-D3(BJ), 0.26 eV (47%) in rev-vdW-DF2, 0.28 eV (51%) in RPBE. Of 9 differences over 0.3 eV between those cases, r²SCAN+rVV10 had the right sign in 8, and was off by 0.39 eV (72%) on average. The references are all one laboratory's, from growth that may not have reached equilibrium, and no compound was checked.", "On our structures, mostly of non-metals, VASP's single points repeated 133 of r²SCAN+rVV10's barriers to 0.008 eV on average (1% of their mean size), and 159 reaction energies to 0.012 eV (1%). A finer k-mesh moved such values by under 0.01 eV on average (under 1%), and by 0.17 eV at most.", "Segregation energies can depend more on the k-mesh than that average, where the dopant gives a carrier. A dopant can also give its carrier to the surface's own states, and its energy then needn't have levelled off by the deep reference's layer.", "Energies are electronic ones, extrapolated to no smearing, with no zero-point, thermal or entropy terms and no spin–orbit coupling. They hold for this slab and coverage, and the slab's size wasn't varied for this case."], "values": [{"quantity": "segregation energy to the second atomic layer", "definition": "The neutral slab's energy with the As atom there, less that with it in the sixth atomic layer, so it's negative where the shallower site is favoured. There is one As atom to 105 Å² of the face, so neither state is the dilute bulk's. Where a layer has several such sites, the lowest counts.", "eV": {"r²SCAN+rVV10": -1.7, "HSE06-D3(BJ)": -1.62, "rev-vdW-DF2": -1.54, "RPBE": -1.49, "ωB97M-V": -1.7}, "agreement": "The slab's 4 methods with dispersion agree on the sign, and span 0.16 eV, or 9% of r²SCAN+rVV10's value. RPBE, without dispersion, has the same sign as r²SCAN+rVV10."}, {"quantity": "segregation energy to the fourth atomic layer", "definition": "As for the value before, at this site.", "eV": {"r²SCAN+rVV10": -0.35, "HSE06-D3(BJ)": -0.35, "rev-vdW-DF2": -0.35, "RPBE": -0.37, "ωB97M-V": -0.34}, "agreement": "The slab's 4 methods with dispersion agree on the sign, and span 0.01 eV, or 3% of r²SCAN+rVV10's value. RPBE, without dispersion, has the same sign as r²SCAN+rVV10."}], "states": {"about": "All of these are r²SCAN+rVV10's, unless a key names another method. An atom's number is its place in the cell, and a bonded neighbour is any atom within about 1.3 times the sum of the covalent radii, which at a saddle can be a mere contact. A slab's gap and edges are those of the whole thin slab at its k-points, surface states and underside included, so they aren't the material's own. Those points omit Γ, so they can overstate even the slab's gap, and serve only to compare states. The dipole is the whole cell's, and is positive where its positive end is on top.", "each": [{"state": "As in the second atomic layer", "formula": "Ga₆₀B₃AsN₅₉H₁₈F₉", "forms_relaxed_by_dft": 2, "bonded_neighbours_Å": {"As16": "Ga1 2.25, Ga4 2.32, Ga6 2.32, Ga28 2.52"}, "bader_charges_e": {"As16": -0.86}, "gap_eV": {"r²SCAN+rVV10": 2.96, "HSE06-D3(BJ)": 3.77}, "band_edges_from_the_vacuum_eV": {"r²SCAN+rVV10": {"highest_filled": -6.83, "lowest_empty": -3.87}, "HSE06-D3(BJ)": {"highest_filled": -7.27, "lowest_empty": -3.51}}, "dipole_e_Å": 0.65, "positions_Å": "Ga1 3.52 -0.26 18.83; Ga4 6.93 1.59 19.35; Ga6 3.41 3.61 19.35; As16 4.64 1.69 18.96; Ga28 4.59 1.60 16.45"}, {"state": "As in the fourth atomic layer", "formula": "Ga₆₀B₃AsN₅₉H₁₈F₉", "forms_relaxed_by_dft": 2, "bonded_neighbours_Å": {"As37": "Ga25 2.28, Ga28 2.28, Ga35 2.28, Ga49 2.28, Ga1 2.77"}, "bader_charges_e": {"As37": -1.08}, "gap_eV": {"r²SCAN+rVV10": 2.76, "HSE06-D3(BJ)": 3.54}, "band_edges_from_the_vacuum_eV": {"r²SCAN+rVV10": {"highest_filled": -6.81, "lowest_empty": -4.05}, "HSE06-D3(BJ)": {"highest_filled": -7.24, "lowest_empty": -3.7}}, "dipole_e_Å": 0.59, "positions_Å": "Ga1 3.67 0.00 18.59; Ga25 1.52 0.00 16.58; Ga28 4.74 1.86 16.58; Ga35 4.74 -1.86 16.58; As37 3.67 0.00 15.82; Ga49 3.67 0.00 13.54"}, {"state": "As in the sixth atomic layer", "formula": "Ga₆₀B₃AsN₅₉H₁₈F₉", "forms_relaxed_by_dft": 2, "bonded_neighbours_Å": {"As64": "Ga76 2.24, Ga54 2.25, Ga52 2.25, Ga49 2.25"}, "bader_charges_e": {"As64": -1.02}, "gap_eV": {"r²SCAN+rVV10": 2.86, "HSE06-D3(BJ)": 3.66}, "band_edges_from_the_vacuum_eV": {"r²SCAN+rVV10": {"highest_filled": -6.86, "lowest_empty": -4.0}, "HSE06-D3(BJ)": {"highest_filled": -7.3, "lowest_empty": -3.65}}, "dipole_e_Å": 0.62, "positions_Å": "Ga49 3.52 -0.25 13.99; Ga52 6.71 1.59 13.97; Ga54 3.52 3.43 13.97; As64 4.58 1.59 13.25; Ga76 4.59 1.58 11.00"}]}, "run_times": ["r²SCAN+rVV10 relaxation in our DFT code, with the learned potential PET-MAD choosing the steps, 6 runs (150 atoms): 168 to 280 s each on 16 vCPUs (AMD EPYC, Intel Xeon).", "r²SCAN+rVV10 single point in our DFT code, with a search for lower electronic states, 6 runs (150 atoms): 164 to 604 s each on 16 vCPUs (AMD EPYC, Intel Xeon).", "rev-vdW-DF2 single point in our DFT code, with a search for lower electronic states, 3 runs (150 atoms): 130 to 439 s each on 16 vCPUs (AMD EPYC, Intel Xeon).", "RPBE single point in our DFT code, with a search for lower electronic states, 3 runs (150 atoms): 129 to 356 s each on 16 vCPUs (AMD EPYC, Intel Xeon, Intel Xeon Platinum 8259CL).", "HSE06-D3(BJ) single point in our DFT code, with a search for lower electronic states, 3 runs (150 atoms): 1,285 to 1,477 s each on 16 vCPUs (AMD EPYC).", "a run of our DFT code that needed more memory, 3 runs (150 atoms): 1,379 to 4,196 s each on 16 vCPUs (Intel Xeon).", "ωB97M-V single point in our DFT code, with a search for lower electronic states, 3 runs (150 atoms): 78 to 86 s each on one H100."]}